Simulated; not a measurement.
{"formula": "AgCuIn2S4", "space_group": "I-42m", "property": "doping limits", "method": {"name": "r²SCAN supercells of the charged native defects, at one k-point, corrected for their size, and set against HSE06's band edges", "program": "VASP 6.6.1, with our DFT code for the band edges and the permittivity, and pydefect 0.10.1 for the correction", "known_error": "Where two crystals' limits differed by 0.75 eV or more, the one with the lower value had reached the higher measured carrier density in 26 of 26 p-type pairs, mostly against three oxides, and 36 of 47 n-type ones, and in wide gaps the limits can be too hopeful by 0.7 eV or more."}, "notes": ["A limit is the Fermi level at which the first of these native defects costs nothing, and says nothing of whether a dopant dissolves or is shallow.", "The remaining notes are on the crystal's structure and ground state.", "r²SCAN puts Cu's and Ag's filled d levels too high, so such a compound's gap is typically 0.6 to 1.1 eV too narrow, and can close."], "structure": {"cell": {"a": 5.681, "c": 11.296}, "sites": [["Ag", "2a", 0, 0, 0], ["Cu", "2b", 0, 0, 0.5], ["In", "4d", 0, 0.5, 0.25], ["S", "8i", 0.2316, 0.2316, 0.3803]], "relaxed_in": "r²SCAN", "starting_structure": "a calculated one from the Alexandria database"}, "values": {"host_band_gap_eV": 1.08, "p_type_limit_above_valence_band_eV": 0.01, "n_type_limit_below_conduction_band_eV": -0.21, "growth_for_these_limits": "the best for each doping", "are_only_lower_bounds": true}, "ground_state": {"method": "r²SCAN", "program": "our DFT code", "energy_above_hull_meV_per_atom": 6, "magnetic_order": "none"}, "notes_on_the_results": {"notes": ["The limits are from vacancies of Ag, Cu, In and S; interstitial Ag, Cu, In and S; the antisites S on Ag, S on Cu, S on In, Ag on S, Cu on S, In on S, In on Ag, In on Cu, Ag on In and Cu on In. Net charges are in brackets, with any spin. With its electrons paired, each is taken at its usual charges, or, if it has none, at growing charges of both signs, up to one that is too great for it, and beyond 4 only as far as its ions' full charges lead. Unpaired electrons are tried where one of those states has a level for them. A listed state needn't be the defect's stable one anywhere in the gap, and at a high charge may include carriers that the host traps beside it. The supercell has 48 atoms, and its images lie 10.6 Å apart. There, at one mean-value k-point, away from Γ, VASP relaxed 70 defect structures with PBEsol, and then, with r²SCAN, each defect's best at each charge that it held. A relaxation stops, often at its first step in the second functional, once it is predicted to gain under 4 meV more in the first or 8 meV in the second, and that gain is counted. One that runs out of steps may have up to 50 meV left. The size correction (after Kumagai and Oba) uses a static permittivity of 9.9 to 11.2 by axis, from our DFT code's perturbation theory with r²SCAN. That functional gives this crystal a direct gap of only 0.31 eV, so the permittivity is a rough one, from a coarse k-mesh that avoids the points of high symmetry.", "Aligned by the mean electrostatic potential, HSE06's valence-band top lies 0.63 eV below r²SCAN's, and its conduction-band bottom 0.13 eV above r²SCAN's, whose gap is 0.32 eV with the supercell's settings. The chemical potentials are bounded by the crystal's competing phases, calculated in our DFT code with r²SCAN at 0 K. Any lower form of its own formula is ignored. These energies put the crystal 6 meV per atom above its competing phases of other formulas, which is within the functional's error, so it is taken as level with them, which narrows the chemical potentials' range or fixes them.", "p-type limit: 0.01 eV, counted from the valence-band top into the gap. With the Fermi level there, In on Cu (2+) costs nothing. By HSE06's edges that is too near the edge to tell whether p-type doping is hindered. This is with chemical potentials, counted from the elements at 0 K, of −0.30 eV for Ag, −0.56 eV for Cu, −1.83 eV for In and −0.08 eV for S, in equilibrium with solid AgInS₂ from the Materials Project, solid CuInS₂ from the Materials Project, solid Cu₂InS₃ from Alexandria and solid AgCuIn₁₀S₁₆ from the Materials Project. The limit depends on how stable solid Cu₂InS₃ really is, for which only a predicted structure was used.", "In that growth, with the Fermi level at the valence-band top, the formation energies, in the order in which the donors would pin it, are −0.02 eV for In on Cu (2+), −0.01 eV for In on Ag (2+), 0.86 eV for interstitial Cu (+), 2.63 eV for interstitial In (3+), 1.78 eV for the S vacancy (2+), 1.00 eV for interstitial Ag (+), 1.34 eV for In on Ag (+, spin 1/2), 4.60 eV for In on S (3+), 3.35 eV for interstitial In (2+, spin 1/2), 1.72 eV for S on Ag (+), 1.73 eV for S on Cu (+), 3.94 eV for In on S (2+, spin 1/2), 1.97 eV for Ag on S (+), 1.99 eV for S on In (+), 2.63 eV for Cu on S (+), 3.45 eV for interstitial In (+) and 3.63 eV for In on S (+). Where a defect costs more at a greater charge, by these energies it never takes that charge with the Fermi level in the gap. In on Cu (2+) has 4 S at 2.48 Å, where Cu had 4 S at 2.30 Å.", "n-type limit: −0.21 eV, counted from the conduction-band bottom into the gap, and so inside the band. Only with the Fermi level there would the Ag vacancy (−) cost nothing. By HSE06's edges that is too near the edge to tell whether n-type doping is hindered. This is with chemical potentials, counted from the elements at 0 K, of 0.00 eV for Ag, −0.26 eV for Cu, −0.92 eV for In and −0.69 eV for S, in equilibrium with elemental Ag, solid AgInS₂ from the Materials Project, solid CuInS₂ from the Materials Project and solid AgCuIn₁₀S₁₆ from the Materials Project.", "In that growth, with the Fermi level at the conduction-band bottom, the formation energies, in the order in which the acceptors would pin it, are 0.21 eV for the Ag vacancy (−), 0.23 eV for the Cu vacancy (−), 0.95 eV for Cu on In (2−), 1.03 eV for Ag on In (2−), 0.75 eV for Cu on In (−, spin 1/2), 2.54 eV for the In vacancy (3−), 2.16 eV for the In vacancy (2−, spin 1/2), 2.59 eV for the S vacancy (2−), 1.56 eV for Ag on In (−, spin 1/2), 1.76 eV for the S vacancy (−, spin 1/2), 4.04 eV for interstitial S (2−), 2.47 eV for Ag on S (−), 3.05 eV for Cu on S (−), 3.36 eV for interstitial S (−, spin 1/2) and 3.38 eV for In on S (−). Where a defect costs more at a greater charge, by these energies it never takes that charge with the Fermi level in the gap. Around the Ag vacancy (−), its 4 nearest S (at first 2.55 Å away) move about 0.15 Å inwards.", "S on Ag (3+), S on Ag (2+), S on Cu (3+), S on Cu (2+), S on In (3+), S on In (2+), Ag on S (3+), Ag on S (2+), Cu on S (3+), Cu on S (2+), In on S (5+) and In on S (4+) are left out, since each doesn't hold that charge here, and takes electrons from the valence band or from distant atoms. Ag on S (3−), Ag on S (2−), Cu on S (3−), Cu on S (2−), In on S (3−) and In on S (2−) are left out, since each doesn't hold that charge here, and gives electrons to the conduction band or to distant atoms. Whether a defect holds a charge was tested only in PBEsol or r²SCAN, so a state that is left out might be held with the Fermi level between r²SCAN's band edge and HSE06's. Both limits lie beyond r²SCAN's own band edges, so such a state could pin the Fermi level sooner. Ag on Cu and Cu on Ag weren't calculated, being neutral at the ions' usual charges. But such an added ion may take another charge, so a limit may be too hopeful. A hole or an electron in a wide orbital that is made of a band's own states is taken to move with that band's edge from r²SCAN to HSE06. The formation energies above include that change, which is 1.26 eV for In on S (3+), 0.63 eV for In on S (2+, spin 1/2), 0.13 eV for In on Ag (+, spin 1/2) and 0.63 eV for Ag on In (−, spin 1/2)."]}, "run_times": {"this_property": ["Our DFT code, r²SCAN single point (8 atoms, 75 k-points): 7 s on 4 vCPUs (AMD EPYC).", "Our DFT code, HSE06 single point (8 atoms, 75 k-points): 29 s on 16 vCPUs (AMD EPYC).", "Our DFT code, r²SCAN single point with band energies (8 atoms, 5×5×5 k-mesh, bands at 4 k-points): 8 s on 4 vCPUs (AMD EPYC).", "Our DFT code, r²SCAN DFPT permittivity and Born charges with their ground state (8 atoms, 75 k-points): 9.4 min on 4 vCPUs (AMD EPYC).", "Our DFT code, r²SCAN DFPT Γ-point phonons with their ground state (8 atoms, 75 k-points): 7.6 min on 16 vCPUs (AMD EPYC).", "pydefect, finite-size charge corrections, 103 runs: 1 to 6 s each on 4 vCPUs, summing to 3.8 min.", "Its runs, timed or not, include those on the perfect crystal, and any on an element, but not those behind its hull of competing phases."]}}